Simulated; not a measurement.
{"material": "amorphous SiO₂/largely crystalline HfO₂ with an oxide layer of 50% Ge and 50% Sr, at 3.6×10¹⁴ cations/cm²", "family": "thinner and thicker dipole layers between amorphous silica and largely crystalline hafnia", "design": {"dopant": "Sr", "codopant": "Ge", "share": 50, "cations": 4}, "added_cations_1e14_per_cm2": {"Ge": 1.81, "Sr": 1.81}, "method": "Learned potentials made this structure. NEP89 quenched the two films, and PET-MAD relaxed them, and then, with every mass set to 25 u, melted the middle of the stack at 5000 K, held it at 3200 K for 4.5 ps, cooled it to 1400 K in 9 ps and then to 100 K, and relaxed it. r²SCAN at 500 eV (PAW, Γ point, dipole correction) then relaxed it for up to 12 steps, towards 0.12 eV/Å. Atoms tagged 0 stayed where the potentials put them, and those tagged 2 moved as one body. The undoped stacks' and crystalline oxides' values were calculated beforehand in the DFT code, with the same PAW files. A threshold shift is the vacuum step of a blank, which is the same stack with a layer of HfO₂, less this stack's. The blank's layer has as many cations as this one. What HSE06 adds to the blank is taken from a blank with eight. No cell was tested for whether bonds still join the silica to the hafnia.", "check_against_measurements": "At this dose the method failed its check. With La, Al and Y, mean shifts from the blank were 0.165 V off, where predicting no shift gives 0.166, though the three came out in the measured order. From the stack with no layer, which wasn't the check's zero, they were 0.05 V off. The measured values were interpolated or scaled from other doses, and the other elements and quantities are unchecked at this one. No measured shift was compared for Ge. Measured with Sr alone, in other stacks: the most negative of five caps of unknown dose (Kirsch et al., Applied Physics Letters, 2008), whose shifts were 0.25 to 0.6 V in size (Sivasubramani et al., VLSI Symposium 2007).", "limits": "There is no silicon channel, gate metal or fixed charge, and the layer was put at the interface by hand. The potentials have no explicit long-range electrostatics. PET-MAD's energies favour large dipoles more than r²SCAN's do, so it probably exaggerates differences between layers. The slab's free faces can set its gap. The melt's height is fixed by an assumed volume for each oxide, which the added thickness mostly repeats.", "note": "This is one small glass. Its step scatters from glass to glass by 0.6 to 1.2 V, depending on the layer, so only the mean of many is a prediction. A state's shares are as the DFT code divides it among the atoms, and another division would give other shares.", "zero_of_the_shifts": "The blank only adds HfO₂ to HfO₂, which should shift nothing, yet its vacuum step lies 0.21 ± 0.05 V from that of the stack with no layer, for an unknown cause. So the zero of these shifts is unsure by about that much, and those from the blank were mostly more negative than the measured ones.", "threshold_shift_of_all_cells_V": {"mean": -0.44, "standard_error": 0.072, "cells": 128, "mean_from_the_stack_with_no_layer": -0.226}, "r2SCAN": {"vacuum_step_hafnia_less_silica_eV": -1.939, "slab_gap_eV": 4.07, "highest_filled_state_shares": {"O": 0.93, "Si": 0.0, "Hf": 0.07, "Ge": 0.0, "Sr": 0.0}, "lowest_empty_state_shares": {"O": 0.4, "Si": 0.0, "Hf": 0.6, "Ge": 0.0, "Sr": 0.0}, "threshold_shift_V": 0.101, "largest_force_left_eV_per_angstrom": 0.11, "dopants": {"Ge": {"effective_coordination_number": 3.91, "oxygen_bond_angstrom": 1.761, "share_of_its_oxygens_on_Si": 0.12, "share_of_its_oxygens_on_Hf": 0.88}, "Sr": {"effective_coordination_number": 5.34, "oxygen_bond_angstrom": 2.573, "share_of_its_oxygens_on_Si": 0.27, "share_of_its_oxygens_on_Hf": 0.91}}, "Si_O_Si_bridges": 44, "oxygens_on_one_Si": 8, "O_O_bonds": 0}, "structure_from_the_learned_potentials": {"cell_angstrom": [10.5, 10.5, 28.0], "elements": "O Si Si O O Si Si O O Si O O O O O O Si Si O O O O O Si O O O O O Si O O Si Si Si O O O O O Si O Si O O Si O Si O O O O O O Si Si Si O Si O Si O O O O O Si Si Si O O O O O O O Hf O O Hf Hf O Hf O Hf O O Hf O O O Hf O O Hf O Hf O O Hf O O O O Hf O O O Hf Hf O O O Hf O Hf O Hf O O O Hf O Hf O Hf O O O Hf O O Hf O O Hf O Hf O O O Hf O O O Ge Sr O O O O Sr O Ge", "tags": "0111011010010010000011001111000001011000110100110100011000110100110110001221211212112121121222211112112222122112222121112112211212111221221121221111111111", "positions_angstrom": [[3.617, 1.126, 7.522], [0.477, 1.173, 11.584], [7.865, 9.742, 11.287], [8.177, 0.593, 10.408], [2.63, 7.328, 5.696], [7.161, 5.79, 11.841], [3.376, 1.61, 11.598], [6.095, 4.151, 5.933], [7.565, 6.72, 13.124], [1.507, 3.139, 6.318], [9.418, 0.23, 6.149], [2.082, 8.396, 10.123], [2.141, 4.634, 6.079], [0.182, 6.115, 6.141], [6.218, 2.865, 10.284], [10.441, 2.784, 5.986], [6.279, 2.517, 6.123], [1.749, 6.162, 6.472], [7.219, 9.412, 7.001], [8.988, 1.961, 8.072], [6.173, 8.299, 16.394], [8.525, 9.919, 12.729], [2.459, 2.173, 5.422], [8.832, 9.543, 7.102], [9.933, 1.887, 12.575], [4.426, 8.219, 11.351], [8.219, 8.318, 10.507], [1.703, 8.092, 12.843], [9.32, 8.074, 6.706], [2.61, 7.685, 8.791], [4.846, 8.746, 6.462], [6.202, 2.205, 7.722], [6.778, 5.261, 6.923], [8.613, 6.621, 14.408], [9.443, 6.507, 7.077], [0.103, 1.49, 10.027], [6.266, 9.867, 11.503], [1.699, 2.822, 7.913], [9.465, 6.393, 8.709], [7.808, 2.2, 5.671], [1.117, 8.508, 11.422], [6.029, 6.362, 10.835], [3.26, 8.761, 6.239], [0.641, 10.06, 11.585], [5.09, 1.649, 5.406], [9.194, 1.832, 6.448], [3.12, 1.565, 9.999], [4.913, 9.477, 12.244], [9.324, 9.931, 8.601], [8.518, 5.688, 10.962], [3.969, 6.852, 9.105], [2.619, 8.9, 7.717], [6.53, 4.688, 8.423], [1.862, 1.91, 12.131], [6.082, 2.906, 11.917], [3.077, 2.262, 8.549], [6.088, 8.315, 7.368], [6.265, 6.781, 6.878], [9.172, 6.997, 10.228], [4.443, 2.713, 12.123], [3.602, 1.123, 5.891], [6.538, 4.406, 12.406], [8.343, 5.433, 6.578], [1.749, 6.509, 8.079], [8.824, 8.08, 15.096], [10.499, 7.401, 11.026], [5.746, 3.326, 8.8], [9.279, 0.913, 9.278], [5.134, 7.462, 10.089], [5.972, 8.356, 9.001], [3.092, 10.142, 5.389], [4.138, 3.494, 8.649], [2.237, 2.14, 15.09], [0.104, 7.796, 20.588], [0.153, 9.547, 22.543], [0.98, 6.071, 18.95], [1.519, 9.545, 21.068], [3.803, 7.614, 17.216], [5.112, 9.117, 13.849], [6.768, 2.538, 21.086], [0.022, 7.806, 18.461], [5.357, 0.793, 20.598], [8.537, 1.126, 13.849], [0.909, 4.045, 16.672], [9.36, 4.29, 22.178], [3.671, 4.478, 17.221], [8.212, 9.543, 22.608], [0.038, 4.287, 18.454], [9.522, 9.939, 17.771], [7.879, 4.288, 20.8], [4.602, 0.068, 16.517], [6.768, 6.04, 21.086], [2.955, 9.543, 22.602], [8.214, 6.043, 22.608], [1.519, 2.544, 21.065], [9.404, 2.441, 17.921], [5.347, 7.941, 18.432], [6.918, 1.882, 12.821], [6.478, 2.417, 18.98], [6.771, 9.54, 21.082], [1.595, 0.761, 17.102], [8.67, 7.536, 17.937], [5.398, 2.539, 22.558], [5.352, 4.288, 20.6], [1.518, 6.045, 21.068], [2.634, 7.796, 20.784], [8.867, 2.841, 14.959], [7.882, 7.79, 20.794], [9.358, 7.792, 22.178], [8.118, 3.876, 16.463], [5.916, 6.02, 18.757], [5.354, 7.784, 20.599], [8.212, 2.538, 22.611], [9.36, 0.792, 22.177], [5.399, 6.037, 22.559], [2.665, 9.249, 17.308], [0.102, 4.294, 20.586], [2.484, 2.886, 17.05], [2.492, 6.045, 14.702], [1.312, 9.432, 18.945], [0.155, 2.545, 22.544], [0.028, 0.956, 18.466], [3.997, 2.232, 18.324], [4.101, 4.293, 22.18], [5.397, 9.541, 22.549], [5.254, 4.04, 18.407], [6.183, 3.845, 16.674], [2.636, 0.793, 20.782], [1.061, 7.942, 16.755], [4.101, 7.792, 22.18], [4.037, 9.61, 18.837], [6.649, 9.573, 18.776], [5.288, 0.731, 18.51], [2.632, 4.297, 20.784], [0.154, 6.043, 22.544], [8.163, 8.955, 16.711], [0.107, 0.798, 20.586], [4.102, 0.792, 22.178], [7.234, 0.06, 15.429], [1.371, 2.626, 18.92], [7.885, 0.791, 20.791], [1.262, 7.44, 14.655], [2.956, 2.544, 22.595], [2.955, 6.046, 22.599], [10.175, 6.201, 14.108], [5.662, 9.748, 15.387], [4.72, 5.907, 15.524], [10.257, 0.386, 14.878], [7.904, 5.541, 15.366], [2.293, 9.553, 15.21], [3.825, 0.163, 12.152], [0.587, 3.837, 14.107], [8.852, 4.979, 17.924], [1.405, 0.576, 15.258]]}, "structure_after_r2SCAN": {"cell_angstrom": [10.5, 10.5, 28.0], "elements": "O Si Si O O Si Si O O Si O O O O O O Si Si O O O O O Si O O O O O Si O O Si Si Si O O O O O Si O Si O O Si O Si O O O O O O Si Si Si O Si O Si O O O O O Si Si Si O O O O O O O Hf O O Hf Hf O Hf O Hf O O Hf O O O Hf O O Hf O Hf O O Hf O O O O Hf O O O Hf Hf O O O Hf O Hf O Hf O O O Hf O Hf O Hf O O O Hf O O Hf O O Hf O Hf O O O Hf O O O Ge Sr O O O O Sr O Ge", "tags": "0111011010010010000011001111000001011000110100110100011000110100110110001221211212112121121222211112112222122112222121112112211212111221221121221111111111", "positions_angstrom": [[3.617, 1.126, 7.522], [0.425, 1.071, 11.596], [7.768, 9.679, 11.2], [8.1, 0.558, 10.368], [2.63, 7.328, 5.696], [7.074, 5.695, 11.778], [3.298, 1.576, 11.583], [6.095, 4.151, 5.933], [7.419, 6.633, 13.061], [1.507, 3.139, 6.318], [9.418, 0.23, 6.149], [2.018, 8.36, 10.11], [2.141, 4.634, 6.079], [0.182, 6.115, 6.141], [6.188, 2.817, 10.272], [10.441, 2.784, 5.986], [6.279, 2.517, 6.123], [1.749, 6.162, 6.472], [7.219, 9.412, 7.001], [8.988, 1.961, 8.072], [5.928, 8.029, 16.24], [8.431, 9.762, 12.645], [2.459, 2.173, 5.422], [8.832, 9.543, 7.102], [9.845, 1.709, 12.594], [4.364, 8.163, 11.303], [8.13, 8.263, 10.428], [1.652, 7.887, 12.795], [9.32, 8.074, 6.706], [2.61, 7.685, 8.791], [4.846, 8.746, 6.462], [6.202, 2.205, 7.722], [6.778, 5.261, 6.923], [8.449, 6.404, 14.32], [9.443, 6.507, 7.077], [0.062, 1.415, 10.052], [6.173, 9.841, 11.425], [1.699, 2.822, 7.913], [9.465, 6.393, 8.709], [7.808, 2.2, 5.671], [1.068, 8.414, 11.413], [5.951, 6.279, 10.788], [3.26, 8.761, 6.239], [0.639, 9.971, 11.646], [5.09, 1.649, 5.406], [9.194, 1.832, 6.448], [3.076, 1.556, 9.988], [4.824, 9.436, 12.167], [9.324, 9.931, 8.601], [8.438, 5.631, 10.913], [3.969, 6.852, 9.105], [2.619, 8.9, 7.717], [6.53, 4.688, 8.423], [1.784, 1.872, 12.115], [6.017, 2.818, 11.894], [3.077, 2.262, 8.549], [6.088, 8.315, 7.368], [6.265, 6.781, 6.878], [9.101, 6.952, 10.208], [4.376, 2.663, 12.113], [3.602, 1.123, 5.891], [6.481, 4.313, 12.378], [8.343, 5.433, 6.578], [1.749, 6.509, 8.079], [8.699, 7.835, 15.038], [10.409, 7.358, 11.026], [5.746, 3.326, 8.8], [9.236, 0.901, 9.275], [5.127, 7.441, 10.063], [5.972, 8.356, 9.001], [3.092, 10.142, 5.389], [4.138, 3.494, 8.649], [2.063, 1.778, 15.002], [-0.209, 7.404, 20.441], [-0.16, 9.155, 22.396], [0.71, 5.69, 18.815], [1.206, 9.153, 20.921], [3.583, 7.245, 17.044], [4.976, 8.995, 13.737], [6.455, 2.146, 20.94], [-0.263, 7.423, 18.318], [5.044, 0.401, 20.451], [8.398, 0.917, 13.806], [0.693, 3.699, 16.556], [9.046, 3.897, 22.032], [3.437, 4.115, 17.067], [7.899, 9.151, 22.461], [-0.218, 3.912, 18.317], [9.303, 9.549, 17.69], [7.566, 3.896, 20.653], [4.392, -0.168, 16.388], [6.455, 5.647, 20.939], [2.642, 9.151, 22.456], [7.9, 5.65, 22.461], [1.206, 2.152, 20.918], [9.148, 2.084, 17.771], [5.099, 7.578, 18.276], [6.813, 1.763, 12.793], [6.218, 2.037, 18.824], [6.458, 9.148, 20.935], [1.377, 0.382, 17.008], [8.378, 7.185, 17.793], [5.085, 2.146, 22.412], [5.039, 3.896, 20.453], [1.205, 5.653, 20.921], [2.321, 7.404, 20.637], [8.754, 2.622, 14.875], [7.569, 7.398, 20.648], [9.045, 7.399, 22.031], [7.883, 3.624, 16.313], [5.647, 5.649, 18.626], [5.04, 7.392, 20.453], [7.899, 2.146, 22.465], [9.047, 0.4, 22.03], [5.086, 5.645, 22.412], [2.393, 8.848, 17.207], [-0.211, 3.902, 20.44], [2.25, 2.525, 16.943], [2.257, 5.699, 14.553], [1.052, 9.024, 18.819], [-0.158, 2.152, 22.397], [-0.235, 0.608, 18.323], [3.733, 1.889, 18.234], [3.788, 3.9, 22.034], [5.084, 9.149, 22.402], [5.0, 3.675, 18.252], [5.946, 3.533, 16.516], [2.323, 0.401, 20.635], [0.83, 7.536, 16.637], [3.788, 7.4, 22.034], [3.785, 9.226, 18.68], [6.388, 9.217, 18.641], [5.026, 0.382, 18.37], [2.319, 3.905, 20.637], [-0.159, 5.65, 22.398], [7.915, 8.66, 16.619], [-0.206, 0.406, 20.439], [3.789, 0.399, 22.032], [7.067, -0.171, 15.364], [1.107, 2.25, 18.789], [7.572, 0.399, 20.645], [1.074, 7.137, 14.532], [2.642, 2.152, 22.448], [2.642, 5.654, 22.453], [9.983, 5.942, 13.97], [5.487, 9.531, 15.298], [4.495, 5.547, 15.36], [10.053, 0.09, 14.843], [7.712, 5.307, 15.243], [2.071, 9.197, 15.13], [3.732, 0.115, 12.104], [0.474, 3.594, 14.003], [8.605, 4.647, 17.82], [1.211, 0.236, 15.17]]}, "run_times": ["melt and quench of 2 cells with the learned potential PET-MAD, 64 runs (154 atoms): 1,842 to 5,367 s each on 4 vCPUs (AMD EPYC, Intel Xeon).", "r²SCAN relaxation, 128 runs (154 atoms): 109 to 813 s each on 16 vCPUs (AMD EPYC, Intel Xeon).", "HSE06 single point, 4 runs (154 atoms): 447 to 645 s each on 16 vCPUs (AMD EPYC)."]}